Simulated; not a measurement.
{"fragment": "SiH3SiH2", "formula": "Si2H5", "covered_by": "(EtCp)*, 3 in the cell, or 1.9 a nm²", "abbreviations": {"EtCp": "ethylcyclopentadienyl, C7H9"}, "face": "NiSi(111)", "about": "Part of a network of reactions for the thermal atomic layer deposition of NiSi on itself. The slab was cut from the crystal at rev-vdW-DF2's lattice (a = 5.156, b = 3.364, c = 5.600 Å), and is 8.2 Å thick, with its lowest 57% of atoms held and Ni and Si outermost. In rev-vdW-DF2 it had the lowest surface energy, by only 1 to 3%, of 39 endings of 9 low-index faces that aren't polar, each in its smallest cell, at chemical potentials midway between those of the film's equilibria with its two neighbouring solids. In rev-vdW-DF2's tests of this slab with Cl, CO and an adatom, a finer k-mesh than the energies' moved an energy of adsorption by up to 0.01 eV (0.8%), a wider cell (where the site was the same) by 0.009 eV (0.7%), and more held layers by 0.03 eV (2.3%), where the percentages are of those energies' mean size.", "method": "Plane-wave PAW DFT in our DFT code. rev-vdW-DF2 made the structures and vibrations, from starts that learned potentials proposed, and r²SCAN+rVV10, optB88-vdW and RPBE are single points on those structures. optB88-vdW is close kin to rev-vdW-DF2, so their agreement shows little. RPBE has no dispersion, so it binds large fragments too weakly, to the slab and to each other. A star marks what is adsorbed. Energies are electronic, with no zero-point energy unless they say so. PET-MAD ran with D3 dispersion. The slab is Ni56Si64, with its lowest 68 atoms held, in a cell of 1.54 nm² by 27.5 Å, with a dipole correction. Its k-mesh is 2×2 shifted for structures and 3×3 shifted for energies, which are extrapolated from a Gaussian smearing of 0.2 eV. Each energy had a search for lower electronic states. rev-vdW-DF2's also tested for a magnet, and the other methods have spin only where it found one. In a bond or a structure the slab's atoms are marked (s) and the layer's (l), and z is from the slab's highest atom under the layer alone. Atoms count as bonded within 1.22 times the sum of their covalent radii plus 0.1 Å, and hollows of different stacking aren't told apart. Wavenumbers are with the slab held still, so by the reduced mass the stretch of a bond to one of its atoms is too low, by up to about half where that atom is much the lighter. The layer is held still too, so the stretch of a heavy atom's bond to one of its light atoms can be several times too low. The layer's copies are spectators, and whatever the equation names is added to them. Every structure has that same count, which stay whole on the slab but are arranged anew, and its energy is taken against the layer alone, as its own search arranged it, which needn't be the lowest way. What is added can squeeze the spectators into the rest of a small cell, which can cost more than on a wide face at this coverage. Only a metal atom that is added, bare or in a complex, may bond to spectators, and not if one of its ligands is their like. Any other bond to one counts as another species, and so as another step. Whether such a layer would form, or last at a process's temperature, isn't tested here.", "the_layer_alone_in_rev-vdW-DF2": {"copies_by_their_bonds": {"C to 1 Si (×3)": 3}}, "known_errors": ["Against 9 binding energies of H, O and small molecules on Ru, Rh and Ir, derived from measurements, the mean absolute error was 0.33 eV (29% of the mean size) in rev-vdW-DF2, 0.49 (43%) in r²SCAN+rVV10, 0.33 (29%) in optB88-vdW and 0.29 (25%) in RPBE. In rev-vdW-DF2, all of them were too strong. RPBE's error is mostly that of NH₃ and two alkanes, which it binds too weakly or not at all. In rev-vdW-DF2, 7 differences between them of over 0.2 eV (0.61 on average) were 25% off, and 100% had the right sign. So rev-vdW-DF2 missed our pass mark (0.2 eV and 25%, with differences under 50% off and 85% right in sign). Trends between faces are barely tested. No measured case had a halogen, a precursor or a large ligand, or was on Mo or a compound.", "That check is of clean faces. Among spectators only two values were checked, water's binding among O on Ru and CO's barrier to burning among O on Rh (with 0.44 of a layer, against the measured 0.5), and the mean absolute error was 0.18 eV (20% of the mean size) in rev-vdW-DF2, 0.33 (37%) in r²SCAN+rVV10, 0.18 (21%) in optB88-vdW and 0.27 (30%) in RPBE. These are too few for a pass.", "A lower arrangement may exist. A fragment that is no step's reactant has seldom had such a start.", "Of 161 random states and tops on covered faces, a search twice as long from another seed found one lower by over 0.1 eV for 29 (18%), by 1.12 eV at most, and only a higher one for 25. It found one for 1 of the 2 that had none.", "In 14 random cases with no spin in the narrower cells, VASP's r²SCAN+rVV10 gave the saddles' heights over their two ends within 0.008 eV of this program's on average (1.0% of their mean size), and 0.04 eV at worst."], "search": "The learned potential PET-MAD relaxed 64 starts, and then 32 changes to the lowest. Some were set aside, as it bonded to a spectator (8 starts); it broke up (1 start); a spectator broke up (1 start). Another learned potential relaxed the lowest again. DFT relaxed 4 of the proposed structures.", "reaction": "2 SiH4(g) → SiH3SiH2* + 1.5 H2(g)", "its_energy_eV": {"covered": {"rev-vdW-DF2": -1.03, "r²SCAN+rVV10": -1.07, "optB88-vdW": -1.11, "RPBE": -0.26, "range": "0.85 eV, 98% of their mean size (0.08 eV without RPBE)", "signs": "agree"}, "clean": {"rev-vdW-DF2": -0.99, "r²SCAN+rVV10": -1.07, "optB88-vdW": -1.01, "RPBE": -0.38}}, "rise_from_the_clean_face_eV": {"rev-vdW-DF2": -0.04, "r²SCAN+rVV10": 0.0, "optB88-vdW": -0.1, "RPBE": 0.12, "range": "0.22 eV, of values near zero (0.10 eV without RPBE)", "signs": "differ, but only by RPBE's"}, "in_rev-vdW-DF2": {"bonded": "Si to 1 Si", "bonded_on_the_clean_face": "Si to 1 Si", "bonds_to_the_slab_Å": {"Si1–Si(s)": [2.37]}, "own_bonds_Å": {"Si1–H2": 1.51, "Si1–H3": 1.5, "Si1–Si4": 2.36, "Si4–H5": 1.5, "Si4–H6": 1.5, "Si4–H7": 1.5}, "bader_charge_e": -0.11, "bader_charges_e": {"Si1": 1.26, "H2": -0.64, "H3": -0.64, "Si4": 1.88, "H5": -0.66, "H6": -0.65, "H7": -0.66}, "work_function_eV": {"the_layer_alone": 3.83, "with_it": 4.02}, "wavenumbers_cm-1": "57 68 85 119 150 251 315 418 464 480 658 675 832 881 900 905 2079 2086 2102 2146 2150", "to_the_nearest_spectators_Å": ["H2–H(l) 2.32", "H5–H(l) 2.44", "Si4–H(l) 3.25"], "structure_Å": "Si1 0.00 0.00 2.37; H2 0.75 1.16 2.96; H3 0.60 -1.23 2.99; Si4 -2.17 0.19 3.27; H5 -3.07 -0.95 2.90; H6 -2.05 0.21 4.76; H7 -2.85 1.46 2.86; Si(s) 0.37 -0.16 0.04; H(l) 2.03 2.88 2.06; H(l) -3.74 -3.29 3.10; H(l) -1.10 3.25 3.36"}, "notes": ["Some of the clean face's values are from a cell of another width."], "run_times": ["a search for a fragment's layers with the learned potential PET-MAD (200 atoms): 2,948 s on 16 vCPUs (AMD EPYC).", "anneals by molecular dynamics, and relaxations with a learned potential, and not DFT (168 atoms): 89 s on one shared H100.", "relaxations with a learned potential, and not DFT, 2 runs (168 to 175 atoms): 1 to 2 s each on one shared H100.", "rev-vdW-DF2 relaxation of a slab in our DFT code, 8 runs (168 to 175 atoms): 203 to 1,727 s each on 16 vCPUs (AMD EPYC, Intel Xeon).", "rev-vdW-DF2 single point on a slab in our DFT code, with a search for lower electronic states, 4 runs (168 to 175 atoms): 46 to 2,508 s each on 16 vCPUs (AMD EPYC, Intel Xeon).", "a search for a fragment's poses with the learned potential PET-MAD (127 atoms): 267 s on 16 vCPUs (AMD EPYC).", "a search for a fragment's poses among spectators with the learned potential PET-MAD (175 atoms): 913 s on 16 vCPUs (AMD EPYC).", "r²SCAN+rVV10 single point on a slab in our DFT code, with a search for lower electronic states, 2 runs (168 to 175 atoms): 475 to 1,058 s each on 16 vCPUs (AMD EPYC, Intel Xeon).", "optB88-vdW single point on a slab in our DFT code, with a search for lower electronic states, 2 runs (168 to 175 atoms): 131 to 160 s each on 16 vCPUs (AMD EPYC, Intel Xeon).", "RPBE single point on a slab in our DFT code, with a search for lower electronic states, 2 runs (168 to 175 atoms): 120 to 164 s each on 16 vCPUs (AMD EPYC, Intel Xeon).", "rev-vdW-DF2 force constants of an adsorbate by finite differences in our DFT code, 2 runs (175 atoms): 1,231 to 1,261 s each on 16 vCPUs (Intel Xeon)."]}